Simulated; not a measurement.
{"formula": "Co5Ni3", "space_group": "Cmmm", "property": "optical response and colour of a metal", "method": {"name": "r²SCAN", "program": "dft", "known_error": "In our tests on 21 metals, its reflectance near 633 nm missed the measured one by 4 percentage points in the median, but by 19 to 28 in copper, TiN and AuAl₂, and in an earlier test by 38 in VN."}, "notes": ["The spectrum is that of independent particles, without local fields or spin–orbit coupling. The free electrons' damping isn't calculated, but taken as 0.1 eV. The transitions between bands are smeared by 0.1 eV, and their lifetimes, which would smooth peaks and dips, are left out.", "A reflectance is a flat surface's at normal incidence, and the colour is that of its mirror reflection in daylight. They and ε are means over polarisations. The film is free-standing and has that mean ε, and the sunlight is AM1.5G. The sphere is far smaller than the wavelength, and a value for a range is a mean over photon energy. The dip is the lowest clear local minimum from 390 to 750 nm, and its place is only rough.", "These are the figures of the magnetic order that is given, and can change much with that order. The plasma energy and colour can be far off if the moments are false.", "The lowest plasmon is taken as the first energy at which ε₁ rises through zero with an ε₂ under 2, or under 5 if that zero is sharp. The strongest peak of energy loss can lie far higher. Over 8 eV ε₁ often grazes zero, so the plasmon can be many eV wide, and another zero could have counted. Its energy hasn't been tested against measurement.", "The remaining notes are on the crystal's structure and ground state.", "r²SCAN puts the magnetic metals Cr, Fe and Co too low in energy beside many of their compounds, so one that has been made can seem unstable, most of all where that element is among its competing phases.", "r²SCAN can give a metal moments that are too large, or that the real one lacks, and can choose the wrong order."], "values": {"unscreened_plasma_energy_of_free_electrons_eV": 6.82, "least_unscreened_plasma_energy_over_polarisations_eV": 6.73, "polarisation_of_plasmon_and_onset": "none, as they are those of the mean ε", "lowest_plasmon_eV": 11.98, "interband_onset_eV": null, "reflectance_percent": {"450 nm": 64, "550 nm": 60, "633 nm": 64, "650 nm": 65}, "permittivity_at_633_nm": {"ε1": -9.5, "ε2": 20}, "dip_in_reflectance": {"wavelength_nm": 520, "reflectance_percent": 59}, "interband_ε2": {"0.5 eV": 66, "0.75 eV": 46, "1 eV": 35, "1.25 eV": 28, "1.5 eV": 24, "2 eV": 20, "3 eV": 16, "5 eV": 4.0}, "plasmonic_quality_−ε1/ε2_at_633_nm": 0.46, "colour_CIELAB": {"L*": 82, "a*": 4, "b*": -2, "C*": 5}, "sunlight_absorbed_by_an_opaque_piece_percent": 29, "daylight_through_a_10_nm_film_percent": 20, "width_of_hyperbolic_range_eV": 0.0, "absorption_of_a_small_sphere_in_water_um2_per_um3": {"400 to 700 nm": 12, "700 to 1350 nm": 3.7}, "mean_interband_ε2_from_800_to_2500_nm": 37}, "structure": {"cell": {"a": 6.932, "b": 7.09, "c": 3.466}, "sites": [["Co", "2a", 0, 0, 0], ["Co", "4e", 0.25, 0.25, 0], ["Co", "4j", 0, 0.2476, 0.5], ["Ni", "2b", 0.5, 0, 0], ["Ni", "4h", 0.2541, 0, 0.5]], "relaxed_in": "r²SCAN", "starting_structure": "a calculated one from the Alexandria database"}, "ground_state": {"method": "r²SCAN", "program": "dft", "energy_above_hull_meV_per_atom": 20, "magnetic_order": "ferromagnetic"}, "notes_on_the_results": {"notes": ["The free electrons' plasma energy is 6.82 eV (6.8 along a, 6.7 along b and 6.9 along c). The mean ε₁ first rises through zero at 6.36 eV, but with an ε₂ of 4.1 that is too damped to count as a plasmon. With such a loss a zero counts only if its width is under a fifth of its energy, and this one's width is 2.31 eV. The lowest zero that is sharp, or has little loss, is the plasmon at 11.98 eV.", "Up to 8 eV, the mean ε₂ of the transitions between bands has a local peak of 6.2 at 6.9 eV. It is already over 1 at 0.3 eV, the lowest energy that is looked at, so no onset is given. A clear window, in which it stays under 1 just above the plasmon, is looked for only where the plasmon lies under 5 eV.", "The absorption of a small sphere of it in water has no strong, clear peak between 0.5 and 5 eV, but rises to 132 μm² per μm³ by 5 eV. The sphere's plasmon needs ε₁ near −3.5 and a small ε₂.", "From 6.58 eV to 6.70 eV, ε₁ is negative for one polarisation and positive for another. But to count as hyperbolic it has to be larger in size than ε₂ in both, and no such range is 0.05 eV wide. Within that stretch it comes nearest at 6.63 eV, where ε is −0.19 + 5.6i along a, 0.15 + 5.2i along b and −0.17 + 5.6i along c."]}, "run_times": {"this_property": ["r²SCAN single point with independent-particle optics (8 atoms, 1,000 k-points, 69 empty bands, spin-polarised): 26 min on 16 vCPUs (AMD EPYC)."]}}